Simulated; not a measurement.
{"material": "amorphous B₄₂N₃₆Si₂₂ at 2.821 g/cm³", "nominal_atomic_percent": {"B": 42.0, "N": 36.0, "Si": 22.0}, "how_its_cells_were_made": "Learned potentials (NEPs) cooled 6 melts of about 100 atoms (starting temperature 3700 to 3900 K) at 8.1 to 34 K/ps, at the stated density. Of several coolings of each, the amorphous one of lowest energy was annealed by the learned potential PET-MAD. The amorphous ones were 2 from NEP89 and 1 from the NEP fitted to PBEsol. VASP, in r²SCAN+rVV10 without spin, then relaxed each glass's atoms at 0 K. Springs hindered gas molecules from forming while it was hot. The density is an input. So fast a quench leaves far more dangling bonds than a real film has, and the composition may really crystallise or unmix.", "cell": "Number 2 of 3. One cell's values scatter about the glass's.", "atoms_in_the_cell": {"B": 42, "N": 36, "Si": 22}, "structure": {"method": "A learned potential's quench, last relaxed in r²SCAN+rVV10 by our DFT code.", "cubic_cell_side_angstrom": 9.753, "positions_angstrom": {"B": [[9.04, 2.58, 4.24], [6.01, 4.03, 0.03], [2.46, 8.93, 6.7], [9.08, 3.98, 3.3], [5.41, 9.08, 3.49], [0.45, 5.14, 7.14], [8.47, 4.94, 0.17], [4.14, 8.41, 4.84], [5.61, 5.07, 7.27], [1.45, 3.14, 2.09], [4.31, 7.7, 3.31], [8.72, 9.72, 1.69], [2.74, 6.55, 1.88], [0.94, 9.09, 8.92], [0.4, 3.01, 9.32], [7.81, 6.12, 3.97], [2.86, 2.26, 4.14], [3.77, 6.75, 6.54], [6.06, 3.65, 8.21], [9.48, 1.39, 1.13], [8.32, 1.22, 7.51], [1.18, 8.92, 1.76], [3.26, 4.44, 5.42], [1.69, 6.95, 7.85], [1.54, 3.31, 6.96], [1.07, 5.43, 3.23], [0.48, 6.72, 4.13], [3.17, 4.4, 2.95], [8.55, 8.17, 5.16], [7.86, 5.47, 6.68], [3.33, 1.18, 5.36], [1.66, 9.08, 4.35], [3.6, 2.13, 6.78], [2.58, 0.94, 2.59], [8.68, 7.27, 1.3], [9.02, 3.47, 5.61], [6.73, 7.7, 7.86], [5.99, 6.9, 5.67], [5.39, 6.48, 3.46], [0.6, 1.6, 4.11], [2.84, 6.7, 4.29], [0.78, 6.59, 0.09]], "N": [[8.85, 6.98, 4.43], [7.97, 4.89, 3.27], [9.0, 3.85, 9.08], [4.39, 5.89, 7.72], [9.04, 5.95, 7.22], [0.47, 3.97, 6.28], [7.79, 4.11, 6.14], [1.56, 7.56, 4.45], [0.59, 4.26, 2.67], [1.69, 2.03, 3.19], [2.7, 7.63, 7.16], [3.65, 7.61, 1.97], [1.9, 9.18, 0.4], [1.53, 9.74, 7.56], [0.65, 7.6, 8.67], [1.9, 9.4, 2.87], [4.82, 7.67, 5.91], [2.1, 6.56, 0.6], [9.52, 8.44, 1.7], [1.64, 5.51, 7.9], [1.32, 2.68, 8.25], [6.65, 6.29, 6.88], [3.25, 5.84, 5.45], [6.46, 6.49, 4.41], [7.08, 4.89, 0.52], [9.22, 8.44, 6.41], [3.03, 9.4, 5.38], [0.61, 2.44, 0.95], [0.67, 0.39, 4.87], [2.86, 3.71, 1.71], [3.33, 3.68, 4.19], [3.02, 3.62, 6.71], [5.38, 5.4, 2.5], [2.56, 5.75, 3.08], [7.25, 7.41, 1.52], [9.25, 6.11, 0.6]], "Si": [[8.81, 7.55, 7.82], [3.98, 3.59, 0.39], [6.38, 4.16, 3.23], [4.58, 1.1, 3.37], [3.25, 7.98, 0.37], [3.16, 4.68, 8.2], [2.47, 1.38, 8.22], [3.06, 0.95, 0.61], [5.21, 1.91, 8.12], [6.11, 6.16, 1.09], [6.73, 0.02, 6.97], [8.83, 0.31, 9.23], [6.13, 2.21, 2.04], [7.95, 1.33, 3.23], [5.34, 1.58, 5.77], [5.37, 0.66, 0.34], [5.1, 7.13, 8.95], [6.06, 3.81, 5.57], [7.87, 3.09, 7.92], [7.05, 9.41, 4.59], [6.71, 9.05, 1.82], [0.01, 0.31, 6.47]]}}, "density": {"method": "It's an input.", "g_per_cm3": 2.82}, "pressure": {"method": "The static pressure at that density, in r²SCAN+rVV10 by our DFT code.", "known_error": "It was within 1.5 GPa of VASP's in 19 films. It depends on the quench, and isn't a prediction of a deposited film's stress.", "gpa": 5.9}, "thermal_conductivity": {"method": "Calculated by the harmonic theory of Allen and Feldman, in r²SCAN+rVV10 without spin, by our plane-wave PAW DFT code. That relaxed the cell's atoms again at its volume, to 0.003 eV/Å, and found its force constants by perturbation theory, at 500 eV and the k-point (¼, ¼, ¼). They were interpolated to 4×4×4 wavevectors. The long-ranged forces of the Born charges are left out in this cell, where the filled and empty levels at that k-point, which may be a defect's, lie within 0.5 eV, and the levels there are smeared by 0.05 eV. A mode's diffusivity sums its couplings to the others by the heat flux, and we gave that sum's delta function a Gaussian's standard deviation of 2 meV, which is four spacings of the lower half of the modes. The modes have Bose–Einstein statistics, and the structure is frozen at every temperature. Anharmonicity, the long free paths of sound waves, any electrons' heat and a film's interfaces are left out.", "known_error": "It failed its check, and can read far too low. For 17 films of silicon nitride, silicon and carbon at room temperature, it gave a median 0.7 of the measured value, and 0.4 to 1.0 for eight in ten. It told them apart no better than one constant does. Hydrogenated silicon came out at a third of the measured value, and a bulk diamond-like carbon at under a tenth. Three carbon films read 0.8 to 1.5 at room temperature, and 0.4 to 0.9 at 100 K.", "cautions": ["Some of these results are doubtful; see the notes after them."], "at_300_k_w_per_m_k": 1.21, "along_x_y_and_z_at_300_k_w_per_m_k": [1.18, 1.27, 1.17], "by_temperature_w_per_m_k": {"100 K": 0.424, "150 K": 0.69, "200 K": 0.907, "250 K": 1.08, "300 K": 1.21, "400 K": 1.38, "500 K": 1.49, "600 K": 1.56}, "notes_on_the_results": {"cautions": ["In this cell, halving or doubling the Gaussian changes the value at 100 K by 18%."]}}, "notes_on_the_results": {"remarks": ["3 of the 6 melts ended with crystallites or stacked layers, and are left out."]}, "run_times": ["r²SCAN+rVV10 relaxation, perturbation theory and Allen–Feldman sums in our DFT code (100 atoms): 370 s on 16 vCPUs (AMD EPYC)."]}